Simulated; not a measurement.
{"formula": "EuPd", "space_group": "Cmcm", "property": "orbital make-up of the electronic states", "method": {"name": "r²SCAN, with Löwdin's projections of the states", "program": "our DFT code", "known_error": "In our tests on 61 crystals, our DFT code and VASP agreed within 0.05 eV on a centre and 1 point on a share nine times in ten, but another choice of orbitals often changes a share by 10 to 60% of itself, and typically moves a centre by 0.1 eV, or by 0.3 for an early metal's d and 0.7 for a metal's p."}, "notes": ["Our DFT code projects the states on free atoms' orbitals, made orthogonal by Löwdin's method, and our own script averages over energy, so counts and shares are approximate.", "A shell's centre is the mean energy of the middle 80% of its filled states, over all its element's atoms, and its marks are the means around their 10% and 90% points. Its count includes its share of the bonds, so a formally empty shell has one too.", "Energies are from the Fermi level, and states are counted down to −12 eV, or −17 for Eu 5d. A shell may have gaps between its marks, so its centre is a mean and needn't be a level. Weight in a distant band can pull a mark far out, and the centre too.", "Densities of states are of both spins, and are converged to about 5%, except beside narrow peaks and in dips. Those at the Fermi level are averaged over about 0.1 eV, so beside a steep edge they take in its tail.", "The rest of the states lies in shells that aren't named, such as most elements' outer s, or in no orbital, as between the atoms. Most metals' empty p shells aren't projected on, so their neighbours' counts and shares take in part of that weight.", "The d shell of Eu is wide enough to take in part of the neighbours' states, so its weight in the filled states and at the Fermi level can be too high.", "These states are calculated without spin–orbit coupling, which would split Eu 4f.", "The remaining notes are on the crystal's structure and ground state.", "r²SCAN puts Eu's filled 4f levels too high, which narrows the gap of a compound of divalent Eu or closes it, and its volume can be 5% too small.", "r²SCAN can choose the wrong magnetic order in a metal."], "caution": "Some of these results are doubtful; see the notes after them.", "values": {"filled_shells": {"Eu 5d": {"electrons_per_atom": 1.4, "centre_eV": -2.15, "lower_mark_eV": -3.7, "upper_mark_eV": -0.5}, "Eu 4f": {"electrons_per_atom": 6.8, "centre_eV": -0.23, "lower_mark_eV": -0.4, "upper_mark_eV": -0.1}, "Pd 4d": {"electrons_per_atom": 9.4, "centre_eV": -2.85, "lower_mark_eV": -3.6, "upper_mark_eV": -1.9}}, "states_at_the_fermi_level_per_eV_per_atom": 0.87, "mean_states_per_eV_per_atom_in_ranges_from_the_fermi_level": {"−1.5 to 0 eV": 2.69, "−0.3 to 0 eV": 8.9, "0 to 0.3 eV": 0.42, "0 to 1.5 eV": 0.62}, "shares_at_the_fermi_level_percent": {"Eu 4f": 87, "Eu 5d": 6, "Pd 4d": 3, "the rest": 4}, "states_at_the_fermi_level_per_eV_per_atom_of_its_element": {"Eu 5d": 0.1, "Eu 4f": 1.52, "Pd 4d": 0.057}}, "structure": {"cell": {"a": 4.039, "b": 11.107, "c": 4.429}, "sites": [["Eu", "4c", 0, 0.1398, 0.25], ["Pd", "4c", 0, 0.4213, 0.25]], "relaxed_in": "r²SCAN", "starting_structure": "a calculated one from the Materials Project"}, "ground_state": {"method": "r²SCAN", "program": "our DFT code", "energy_above_hull_meV_per_atom": 0, "magnetic_order": "antiferromagnetic", "kind_of_order_is_decided_in_this_method": false}, "notes_on_the_results": {"notes": ["Averaged over about 0.1 eV, the curve that gives the ranges' means has 1.602 at its own Fermi level, so the figures at the Fermi level depend much on how the states are smeared and sampled.", "Within 1.5 eV of the Fermi level the density of states, per eV and atom and averaged over about 0.1 eV, is highest (11.72) at −0.20 eV. It stays above half of that from −0.38 to −0.08 eV. Within 1.5 eV of the Fermi level it is lowest (0.20) at −0.60 eV.", "The remaining notes are on the crystal's structure and ground state.", "The magnetic order is undecided, since the lowest states are too close to rank with confidence."]}, "run_times": {"this_property": ["Our DFT code, r²SCAN single point with density of states (8 atoms, 288 k-points, 1,440-point k-mesh for the density of states, spin-polarised): 38 s on 16 vCPUs (AMD EPYC)."]}}